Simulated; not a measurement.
{"formula": "Fe2CoAl", "space_group": "P4mm", "property": "optical response and colour of a metal", "method": {"name": "r²SCAN", "program": "dft", "known_error": "In our tests on 21 metals, its reflectance near 633 nm missed the measured one by 4 percentage points in the median, but by 19 to 28 in copper, TiN and AuAl₂, and in an earlier test by 38 in VN."}, "notes": ["The spectrum is that of independent particles, without local fields or spin–orbit coupling. The free electrons' damping isn't calculated, but taken as 0.1 eV. The transitions between bands are smeared by 0.1 eV, and their lifetimes, which would smooth peaks and dips, are left out.", "A reflectance is a flat surface's at normal incidence, and the colour is that of its mirror reflection in daylight. They and ε are means over polarisations. The film is free-standing and has that mean ε, and the sunlight is AM1.5G. The sphere is far smaller than the wavelength, and a value for a range is a mean over photon energy. The dip is the lowest clear local minimum from 390 to 750 nm, and its place is only rough.", "These are the figures of the magnetic order that is given, and can change much with that order. The plasma energy and colour can be far off if the moments are false.", "The lowest plasmon is taken as the first energy at which ε₁ rises through zero with an ε₂ under 2, or under 5 if that zero is sharp. The strongest peak of energy loss can lie far higher. Over 8 eV ε₁ often grazes zero, so the plasmon can be many eV wide, and another zero could have counted. Its energy hasn't been tested against measurement.", "The remaining notes are on the crystal's structure and ground state.", "r²SCAN puts the magnetic metals Cr, Fe and Co too low in energy beside many of their compounds, so one that has been made can seem unstable, most of all where that element is among its competing phases.", "r²SCAN can give a metal moments that are too large, or that the real one lacks, and can choose the wrong order."], "caution": "The crystal's structure or ground state is in some doubt; see the notes after the results.", "values": {"unscreened_plasma_energy_of_free_electrons_eV": 3.02, "least_unscreened_plasma_energy_over_polarisations_eV": 0.96, "polarisation_of_plasmon_and_onset": "across c", "lowest_plasmon_eV": 17.31, "interband_onset_eV": null, "reflectance_percent": {"450 nm": 55, "550 nm": 56, "633 nm": 56, "650 nm": 55}, "permittivity_at_633_nm": {"ε1": 5.5, "ε2": 27}, "dip_in_reflectance": {"wavelength_nm": 660, "reflectance_percent": 55}, "interband_ε2": {"0.5 eV": 78, "0.75 eV": 35, "1 eV": 34, "1.25 eV": 39, "1.5 eV": 28, "2 eV": 28, "3 eV": 19, "5 eV": 6.5}, "colour_CIELAB": {"L*": 80, "a*": -1, "b*": 1, "C*": 1}, "sunlight_absorbed_by_an_opaque_piece_percent": 41, "daylight_through_a_10_nm_film_percent": 17, "width_of_hyperbolic_range_eV": 0.0, "absorption_of_a_small_sphere_in_water_um2_per_um3": {"400 to 700 nm": 12, "700 to 1350 nm": 4.0}, "mean_interband_ε2_from_800_to_2500_nm": 39}, "structure": {"cell": {"a": 2.9, "c": 5.615}, "sites": [["Fe", "1a", 0, 0, 0], ["Fe", "1b", 0.5, 0.5, 0.2456], ["Co", "1a", 0, 0, 0.4828], ["Al", "1b", 0.5, 0.5, 0.7376]], "relaxed_in": "r²SCAN", "starting_structure": "a calculated one from the Alexandria database"}, "ground_state": {"method": "r²SCAN", "program": "dft", "energy_above_hull_meV_per_atom": 83, "magnetic_order": "antiferromagnetic"}, "notes_on_the_results": {"notes": ["The free electrons' plasma energy is 3.02 eV (3.6 across c and 1.0 along c). The plasmon is given for light polarised across c, where the crystal conducts best. That polarisation's ε₁ first rises through zero at 0.76 eV, but with an ε₂ of 43 that is too damped to count as a plasmon. The lowest zero that is sharp, or has little loss, is the plasmon at 17.31 eV.", "For light polarised across c, the ε₂ of the transitions between bands is already over 1 at 0.3 eV, the lowest energy that is looked at, so no onset is given. A clear window, in which it stays under 1 just above the plasmon, is looked for only where the plasmon lies under 5 eV.", "At 633 nm, depending on the polarisation, it reflects 55% across c and 57% along c, a contrast of 2 points.", "The absorption of a small sphere of it in water has no strong, clear peak between 0.5 and 5 eV, but rises to 71 μm² per μm³ by 5 eV. The sphere's plasmon needs ε₁ near −3.5 and a small ε₂.", "From 2.08 eV to 2.49 eV, ε₁ is negative for one polarisation and positive for another, and that is the widest of several such stretches. But to count as hyperbolic it has to be larger in size than ε₂ in both, and no such range is 0.05 eV wide. Within that stretch it comes nearest at 2.44 eV, where ε is −3.2 + 22i across c and 5.2 + 31i along c.", "The remaining notes are on the crystal's structure and ground state.", "Another structure of this formula, one from OQMD in space group F-43m, lies 13 meV per atom below the crystal."]}, "run_times": {"this_property": ["r²SCAN single point with independent-particle optics (8 atoms, 864 k-points, 432-point k-mesh for the optics, 116 bands, k·p interpolation between the k-points, spin-polarised): 4.8 min on 4 vCPUs (Intel Xeon)."]}}